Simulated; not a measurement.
{"step": "CH2CHCH2* + O* → CH2CCH2* + OH*", "face": "Mo(321)", "about": "Part of a network of reactions for the thermal atomic layer deposition of Mo on itself. The slab was cut from the crystal at rev-vdW-DF2's lattice (a = 3.149 Å), and is 8.2 Å thick, with its lowest 45% of atoms held. It has narrow (110) terraces, between close-packed steps. In rev-vdW-DF2's tests of this slab with Cl, CO and an adatom, a finer k-mesh than the energies' moved an energy of adsorption by up to 0.02 eV (0.9%), a wider cell (where the site was the same) by 0.010 eV (0.5%), and more held layers by 0.007 eV (0.4%), where the percentages are of those energies' mean size.", "method": "Plane-wave PAW DFT in our DFT code. rev-vdW-DF2 made the structures and vibrations, from starts that learned potentials proposed, and r²SCAN+rVV10, optB88-vdW and RPBE are single points on those structures. optB88-vdW is close kin to rev-vdW-DF2, so their agreement shows little, and RPBE has no dispersion, so it binds large fragments too weakly. A star marks what is adsorbed. Each fragment is alone in its cell on a clean face, where a film that grows is crowded and rough. Energies are electronic, with no zero-point energy unless they say so. The slab is Mo66, with its lowest 30 atoms held, in a cell of 1.11 nm² by 25 Å, with a dipole correction. Its k-mesh is 2×2 shifted for structures and 3×3 for energies, which are extrapolated from a Gaussian smearing of 0.2 eV. Each energy had a search for lower electronic states. rev-vdW-DF2's also tested for a magnet, and the other methods have spin only where it found one. Wavenumbers are with the slab held still, so by the reduced mass the stretch of a bond to one of its atoms is too low, by up to about half where that atom is much the lighter. Reactants and products are each at their lowest found, and apart, from runs that aren't among those timed here. Atoms count as bonded within 1.22 times the sum of their covalent radii plus 0.1 Å, and hollows of different stacking aren't told apart.", "search": "The learned potential PET-MAD began 18 scans and 40 guesses with the bonds half made, and refined the lowest, which it also tried at 24 other places. Another learned potential climbed from 32 copies of the lowest tops. DFT tried 3 of the lowest paths, and a lower one may exist. Moves between sites and conformers are taken to be faster than the step. One calculator jumped between all these structures, which is the likely cause of any warning on its trajectory's energy.", "known_errors": ["Against 15 barriers of small molecules on Ru, Rh, Ir and NiAl, derived from measurements (three are those of functionals that match molecular beams, one of them RPBE), the mean absolute error was 0.41 eV (46% of the mean size) in rev-vdW-DF2, 0.50 (55%) in r²SCAN+rVV10, 0.35 (39%) in optB88-vdW and 0.16 (18%) in RPBE. On average rev-vdW-DF2 put the 7 from the gas 0.56 eV (77%) too low, the 5 splittings on the surface 0.29 eV (31%) too low and the 3 recombinations 0.28 eV (22%) too high. In rev-vdW-DF2, 29 differences between them of over 0.2 eV (0.87 on average) were 58% off, and 86% had the right sign. So rev-vdW-DF2 missed our pass mark (0.2 eV and 25%, with differences under 50% off and 85% right in sign). RPBE met it. Trends between faces are barely tested. No measured case had a halogen, a precursor or a large ligand, or was on Mo or a silicide.", "A random 162 steps were searched again on PET-MAD alone, about three times as hard and from another seed. In rev-vdW-DF2 its top was over 0.1 eV lower (about 14% of a typical barrier) in 24, and that much higher in 11. Only 10 of the lower ones were converged saddles that lead to the products, and those were at most 0.5 eV lower.", "As a test of the program alone, VASP made r²SCAN+rVV10 single points on the same structures for 1099 steps of smaller fragments without spin. Its barriers differed from our DFT code's by a mean 0.004 eV (0.6% of their mean size), and by at most 0.03."], "outcome": "The top is a saddle that was converged on DFT's forces, with a negative curvature along its mode. DFT relaxations from its two sides gave the structures before and after it. Those could stop at 0.05 eV/Å, so either may be a shelf and no true minimum.", "top_above_the_reactants_eV": {"rev-vdW-DF2": 1.6, "r²SCAN+rVV10": 1.71, "optB88-vdW": 1.74, "RPBE": 1.84, "range": "0.24 eV, 14% of their mean size (0.14 eV without RPBE)"}, "reaction_energy_eV": {"rev-vdW-DF2": 0.64, "r²SCAN+rVV10": 0.66, "optB88-vdW": 0.81, "RPBE": 0.91, "range": "0.27 eV, 36% of their mean size (0.17 eV without RPBE)", "signs": "agree"}, "rates": {"about": "By transition-state theory, at kT/h over the highest in free energy of the top and the two sides, with no tunnelling, diffusion or count of equivalent paths. Where two fragments meet, a constant is per site, and is to be multiplied by both coverages. The adsorbate's atoms vibrate harmonically on a rigid slab, with imaginary modes and those under 50 cm⁻¹ raised to that, which understates the entropy of what is loosely bound.", "°C": [200, 300, 400], "forward": {"rev-vdW-DF2_zero_point_change_to_the_top_eV": -0.19, "rev-vdW-DF2_prefactor_over_the_top_at_300_°C_per_s": "2.5e+12", "log10_rate_constant_per_s": {"rev-vdW-DF2": [-2.7, 0.0, 1.8], "r²SCAN+rVV10": [-3.9, -1.0, 1.0], "optB88-vdW": [-4.2, -1.3, 0.8], "RPBE": [-5.3, -2.1, 0.1], "range": [2.6, 2.1, 1.7], "range_without_RPBE": [1.5, 1.3, 1.0]}}, "backward": {"rev-vdW-DF2_zero_point_change_to_the_top_eV": -0.08, "rev-vdW-DF2_prefactor_over_the_top_at_300_°C_per_s": "4.7e+12", "log10_rate_constant_per_s": {"rev-vdW-DF2": [3.3, 4.9, 6.1], "r²SCAN+rVV10": [2.3, 4.1, 5.4], "optB88-vdW": [3.6, 5.2, 6.3], "RPBE": [3.5, 5.1, 6.3], "range": [1.3, 1.1, 0.9], "range_without_RPBE": [1.3, 1.1, 0.9]}}}, "in_rev-vdW-DF2": {"apart": {"CH2CHCH2*": "C to 2 Mo (×2); C to 1 Mo", "O*": "O to 3 Mo", "CH2CCH2*": "C to 3 Mo (×2); H to 1 Mo (×2); C to 2 Mo", "OH*": "O to 2 Mo"}, "along_the_path": {"before": {"eV_against_the_top_on_the_structures_mesh": -1.15, "parting_C4–H5_Å": 1.11, "forming_H5–O9_Å": 2.29, "bonded": "C to 1 Mo; C to 3 Mo (×2); H to 1 Mo (×2); O to 2 Mo"}, "top": {"eV_against_the_top_on_the_structures_mesh": 0.0, "parting_C4–H5_Å": 1.55, "forming_H5–O9_Å": 1.24, "bonded": "C to 1 Mo; C to 3 Mo (×2); H to 1 Mo (×2); O to 2 Mo"}, "after": {"eV_against_the_top_on_the_structures_mesh": -0.81, "parting_C4–H5_Å": 3.0, "forming_H5–O9_Å": 0.97, "bonded": "C to 1 Mo; C to 3 Mo (×2); H to 1 Mo (×2); O to 2 Mo"}}, "at_the_top": {"bonds_to_the_slab_Å": {"C1–Mo(s)": [2.22], "C4–Mo(s)": [2.24, 2.45, 2.56], "H5–Mo(s)": [1.95], "C6–Mo(s)": [2.33, 2.35, 2.56], "H7–Mo(s)": [2.13], "O9–Mo(s)": [1.99, 2.08]}, "own_bonds_Å": {"C1–H2": 1.1, "C1–H3": 1.1, "C1–C4": 1.44, "C4–C6": 1.51, "C6–H7": 1.14, "C6–H8": 1.14, "H5–O9": 1.24}, "bader_charge_e": -1.82, "bader_charges_e": {"C1": -0.27, "H2": 0.02, "H3": 0.03, "C4": -0.47, "H5": 0.4, "C6": -0.45, "H7": 0.0, "H8": -0.03, "O9": -1.07}, "work_function_eV": {"clean": 4.45, "with_it": 4.43}, "d_band_centre_of_the_bonded_atoms_when_clean_eV": -0.18, "largest_move_of_a_slab_atom_Å": 0.16, "wavenumbers_cm-1": "1557i 172 193 220 252 320 351 384 452 519 542 551 619 776 850 1009 1039 1081 1149 1191 1241 1390 1543 2524 2562 2959 3034", "structure_Å": "C1 0.00 0.00 1.97; H2 1.02 0.01 2.38; H3 -0.75 -0.43 2.65; C4 -0.42 1.09 1.12; H5 -1.74 1.76 1.57; C6 0.57 2.15 0.71; H7 0.27 3.13 1.19; H8 1.58 1.89 1.18; O9 -2.96 2.02 1.55; Mo(s) -0.25 -1.11 0.06; Mo(s) -0.26 1.50 -1.40; Mo(s) -2.35 0.70 0.05; Mo(s) 0.69 3.99 -0.72; Mo(s) 2.70 2.05 -0.71; Mo(s) -4.24 2.62 0.15"}}, "run_times": ["a search for a fragment's poses with the learned potential PET-MAD (74 atoms): 307 s on 16 vCPUs (AMD EPYC).", "a search for a step's saddles with the learned potential PET-MAD (75 atoms): 1,121 s on 16 vCPUs (AMD EPYC).", "rev-vdW-DF2 search for a saddle and its ends in our DFT code, with the learned potential PET-MAD choosing the steps (75 atoms): 2,281 s on 16 vCPUs (Intel Xeon).", "rev-vdW-DF2 relaxation of a slab in our DFT code (66 atoms): 29 s on 16 vCPUs (AMD EPYC).", "rev-vdW-DF2 single point on a slab in our DFT code, with a search for lower electronic states, 3 runs (66 to 75 atoms): 16 to 334 s each on 16 vCPUs (AMD EPYC).", "r²SCAN+rVV10 single point on a slab in our DFT code, with a search for lower electronic states, 2 runs (66 to 75 atoms): 117 to 160 s each on 16 vCPUs (AMD EPYC).", "optB88-vdW single point on a slab in our DFT code, with a search for lower electronic states, 2 runs (66 to 75 atoms): 36 to 198 s each on 16 vCPUs (AMD EPYC, Intel Xeon).", "RPBE single point on a slab in our DFT code, with a search for lower electronic states, 2 runs (66 to 75 atoms): 34 to 91 s each on 16 vCPUs (AMD EPYC, Intel Xeon).", "searches for saddles and their ends with a learned potential, and not DFT (75 atoms): 25 s on one shared H100.", "rev-vdW-DF2 force constants of an adsorbate by finite differences in our DFT code, 2 runs (75 atoms): 427 to 447 s each on 16 vCPUs (AMD EPYC, Intel Xeon)."]}